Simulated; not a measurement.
{"formula": "SmZnPO", "space_group": "R-3m", "property": "orbital make-up of the electronic states", "method": {"name": "r²SCAN, with Löwdin's projections of the states", "program": "our DFT code", "known_error": "In our tests on 61 crystals, our DFT code and VASP agreed within 0.05 eV on a centre and 1 point on a share nine times in ten, but another choice of orbitals often changes a share by 10 to 60% of itself, and typically moves a centre by 0.1 eV, or by 0.3 for an early metal's d and 0.7 for a metal's p."}, "notes": ["Our DFT code projects the states on free atoms' orbitals, made orthogonal by Löwdin's method, and our own script averages over energy, so counts and shares are approximate.", "A shell's centre is the mean energy of the middle 80% of its filled states, over all its element's atoms, and its marks are the means around their 10% and 90% points. Its count includes its share of the bonds, so a formally empty shell has one too.", "What a shell has below the lowest energy that is counted, as in the 2s bands of N, O and F, is left out, so its count can be short.", "In our tests against measurement (in arXiv:1505.05245 and arXiv:2007.11150), r²SCAN put the d states of Zn and Cd 1.6 to 3.2 eV too high.", "Energies are from the valence-band top, and states are counted down to −12 eV, or −17 for Zn 3d. A shell may have gaps between its marks, so its centre is a mean and needn't be a level. Weight in a distant band can pull a mark far out, and the centre too.", "The shares of the highest filled and the lowest empty state are means over any states that are degenerate with them. Those within 0.3 eV can differ, since a flatter band nearby can outweigh that state.", "The rest of the states lies in shells that aren't named, such as most elements' outer s, or in no orbital, as between the atoms. Most metals' empty p shells aren't projected on, so their neighbours' counts and shares take in part of that weight.", "The d shell of Sm is wide enough to take in part of the neighbours' states, so its weight in the filled states can be too high.", "The remaining notes are on the crystal's structure and ground state.", "Sm is calculated as trivalent, with its 4f electrons held in the core, so their moment and levels are left out. Its PAW file is pslibrary's, regenerated with an added f projector that was set by agreement with VASP.", "Sm's empty 4f level may really lie below the conduction band, and narrow the gap.", "The gap in r²SCAN is typically 20 to 30% too narrow, by our tests."], "caution": "The crystal's structure or ground state is in some doubt; see the notes after the results.", "values": {"filled_shells": {"Sm 5d": {"electrons_per_atom": 1.5, "centre_eV": -4.41, "lower_mark_eV": -7.3, "upper_mark_eV": -1.9}, "Zn 3d": {"electrons_per_atom": 10.0, "centre_eV": -7.35, "lower_mark_eV": -7.6, "upper_mark_eV": -6.8}, "P 3p": {"electrons_per_atom": 4.6, "centre_eV": -2.87, "lower_mark_eV": -6.2, "upper_mark_eV": -1.1}, "O 2p": {"electrons_per_atom": 4.9, "centre_eV": -4.25, "lower_mark_eV": -5.2, "upper_mark_eV": -3.1}}, "shares_within_0.3_eV_of_the_valence_band_top_percent": {"P 3p": 83, "Sm 5d": 6, "Zn 3d": 5, "O 2p": 3, "the rest": 3}, "shares_within_0.3_eV_of_the_conduction_band_bottom_percent": {"Sm 5d": 69, "O 2p": 8, "P 3p": 3, "the rest": 19}, "shares_of_the_highest_filled_state_percent": {"P 3p": 86, "Zn 3d": 5, "O 2p": 4, "Sm 5d": 3, "the rest": 2}, "shares_of_the_lowest_empty_state_percent": {"Sm 5d": 81, "O 2p": 7, "P 3p": 1, "the rest": 11}}, "structure": {"cell": {"a": 3.936, "c": 30.774}, "sites": [["Sm", "6c", 0, 0, 0.1192], ["Zn", "6c", 0, 0, 0.3038], ["P", "6c", 0, 0, 0.3863], ["O", "6c", 0, 0, 0.1947]], "relaxed_in": "r²SCAN", "starting_structure": "a calculated one from the Materials Project"}, "ground_state": {"method": "r²SCAN", "program": "our DFT code", "energy_above_hull_meV_per_atom": 0, "magnetic_order_without_4f_moments": "none"}, "notes_on_the_results": {"notes": ["The remaining notes are on the crystal's structure and ground state.", "Learned potentials relaxed some other structures of this formula and put them higher, and DFT didn't calculate them, so one may still be lower."]}, "run_times": {"this_property": ["Our DFT code, r²SCAN single point with density of states (8 atoms, 8×8×8 k-mesh, 16×16×16 k-mesh for the density of states): 19 s on 16 vCPUs (AMD EPYC)."]}}